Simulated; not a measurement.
{"formula": "La2ScCrS6", "space_group": "P2_1/c", "property": "surface energy and band edges", "of": {"face": "(0 1 0)", "termination": "S, with S at 0.09 Å and La at 0.76 Å beneath it as cut"}, "method": {"name": "r²SCAN on a slab, with HSE06 for the band edges that are marked so", "program": "dft", "known_error": "Magnets with a gap are untested, and on ten faces of other crystals ionisation energies were on average 0.8 eV too low in r²SCAN and 0.4 eV off in HSE06, and up to 1.7 and 1.1 too low."}, "notes": ["The slab was started in the crystal's magnetic order, and no other was tried at the face.", "The band edges are the crystal's own, and leave out the face's states in the gap.", "The moments are sizes, for each element's outermost atoms, however deep those lie. Each is within a sphere whose radius is about 0.4 of its atom's shortest bond, so a change in that bond at the face changes the value by that alone.", "The cut breaks 9.8 La–S (2.87 to 3.05 Å), 3.3 Cr–S (2.46 Å) and 3.3 Sc–S (2.59 Å) bonds per nm², for the two new faces together.", "The slab's atoms weren't shaken in DFT, so any distortion that orders the orbitals at the face may have been missed. In our tests with a U on six faces whose ions have a choice of orbitals, shaking lowered two surface energies, by 12 and 23%.", "The slab is bare and stoichiometric. A learned potential (PET-OMat) chose its cut and starting positions, from which r²SCAN relaxed it, with its middle held. A reconstruction may have been missed.", "The remaining notes are on the crystal's structure and ground state.", "r²SCAN can choose the wrong magnetic order, or give one to a crystal that really has none."], "caution": "The crystal's structure or ground state is in some doubt; see the notes after the results.", "structure": {"cell": {"a": 6.489, "b": 7.056, "c": 11.411, "beta": 124.03}, "sites": [["La", "4e", 0.2829, 0.0917, 0.7513], ["Sc", "2a", 0, 0, 0], ["Cr", "2d", 0.5, 0, 0.5], ["S", "4e", 0.1537, 0.021, 0.2576], ["S", "4e", 0.2425, 0.6856, 0.0504], ["S", "4e", 0.3735, 0.199, 0.0516]], "relaxed_in": "r²SCAN", "starting_structure": "a calculated one from the Alexandria database", "slab": {"atoms": 60, "thickness_A": 21.2, "surface_cell": {"a": 6.49, "b": 9.46, "gamma": 90.6}}}, "values": {"surface_energy_J_per_m2": 0.76, "ionisation_energy_eV": 6.22, "electron_affinity_eV": 4.81, "ionisation_energy_hse06_eV": 6.55, "electron_affinity_hse06_eV": 4.51, "gap_at_face_eV": 1.11, "filled_surface_states_above_valence_top_eV": 0.29, "tensile_surface_stress_averaged_over_directions_N_per_m": 0.4, "outer_atoms_move_out_from_slab_middle_A": {"S": -0.22}, "moment_within_spheres_of_topmost_atoms_μB": {"Cr": 2.61}, "their_moment_within_spheres_in_the_crystal_μB": {"Cr": 2.7}}, "ground_state": {"method": "r²SCAN", "program": "dft", "energy_above_hull_meV_per_atom": 13, "magnetic_order": "antiferromagnetic"}, "notes_on_the_results": {"notes": ["The remaining notes are on the crystal's structure and ground state.", "Without a U, the gap in r²SCAN of a compound with moments on an open d shell can be several times too narrow."]}, "run_times": {"this_property": ["The learned potential PET-OMat, first guess at the structure, which DFT may not use (20 atoms): 8 s on 4 vCPUs (Intel Xeon).", "The learned potential PET-OMat, screening and relaxations of candidate slabs, 5 runs: from 50 s (at most 96 atoms, 1 face) to 5.5 min (at most 96 atoms, 14 faces) on 16 vCPUs (Intel Xeon), summing to 11 min.", "r²SCAN relaxation in a fixed cell, 6 runs (spin-polarised, cell with vacuum): from 62 s (40 atoms, 9 k-points, 5 steps) to 1.8 min (60 atoms, 9 k-points, 4 steps) on 16 vCPUs, summing to 8.1 min.", "r²SCAN single point, 18 runs (spin-polarised): from 10 s (20 atoms, 36 k-points) to 20 min (60 atoms, 72 k-points, cell with vacuum) on 16 vCPUs, summing to 40 min.", "r²SCAN single point (120 atoms, 40 k-points, spin-polarised, cell with vacuum): 8.9 min on 32 vCPUs (AMD EPYC).", "r²SCAN single point with band energies, 4 runs (spin-polarised): from 8 s (20 atoms, 24 k-points, bands at 1 k-point) to 2.8 min (60 atoms, 9 k-points, bands at 17 k-points, cell with vacuum) on 16 vCPUs (AMD EPYC), summing to 8.1 min.", "HSE06 single point with band energies (20 atoms, 24 k-points, bands at 1 k-point, spin-polarised): 37 s on 16 vCPUs (AMD EPYC).", "HSE06 single point, 3 runs (40 atoms, 4 k-points, spin-polarised, cell with vacuum): 1.7 to 1.9 min each on 16 vCPUs (AMD EPYC), summing to 5.3 min.", "Together these used 24 vCPU-hours.", "These runs were for 5 cuts of its faces together."]}}